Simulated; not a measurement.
{"formula": "TiBrCl2", "space_group": "Amm2", "property": "relaxed structure and formation energy", "method": {"name": "r²SCAN+U+rVV10 (U = 1.4 eV on Ti)", "program": "dft", "known_error": "On oxides and halides with a U in our tests, it missed measured formation enthalpies by 0.03 eV per atom and volumes by 2% on average. Its competing phases and elements may have used any of our builds. Put on one zero, their energies agreed within 0.13 meV per atom in nine of ten, but about one magnetic run in fifty ended in another state."}, "notes": ["A learned potential took the relaxation's first steps, and DFT finished it. No distortion of lower symmetry was looked for, except any that an order of spins or orbitals brings, so the crystal may be unstable against one.", "The hull is built from a list of measured and predicted phases of these elements, in the same method. Most of those were relaxed by a learned potential and then loosely by DFT, which in a few left the potential's cell as it was.", "The energies of the metals with a U, and of O₂, F₂ and Cl₂, each have a shift that is fitted to measured formation enthalpies.", "A label such as Cl1 counts that element's sites, in the structure's order.", "The formation energy is relative to Ti's fitted energy, solid Br₂ and Cl₂'s fitted energy.", "Our list of phases has no other structure of this formula, so none was compared.", "In our tests on five chlorides and bromides, the gap in r²SCAN with a U was up to 1.5 eV too narrow.", "r²SCAN+U+rVV10 can choose the wrong magnetic order, or give one to a crystal that really has none.", "A U can give moments to a compound with one d electron that really has none, as it does the metal SrVO₃, and VO₂, whose ions really pair."], "caution": "Some of these results are doubtful; see the notes after them.", "values": {"formation_energy_eV_per_atom": -1.712, "energy_above_hull_meV_per_atom": 31, "band_gap_eV": 1.56, "gap_is_direct": true, "least_direct_gap_eV": 1.56, "density_g_per_cm3": 3.14, "volume_Å3_per_atom": 26.23, "magnetic_order": "antiferromagnetic", "kind_of_order_is_decided_in_this_method": true, "net_moment_μB_per_formula_unit": 0.0, "dimensions_of_bonding": 1, "is_polar": true, "nearest_neighbours_Å": {"Ti–Cl": 2.42, "Ti–Br": 2.57}, "neighbours": {"Ti": "4 Cl (1 at 2.42 and 3 at 2.43 Å), 2 Br at 2.57 Å and 2 Ti at 2.95 and 3.03 Å [TiCl₄Br₂ octahedron, angles 86 to 93°]", "Br": "2 Ti at 2.57 Å (72° apart)", "Cl1": "2 Ti at 2.43 Å (77° apart)", "Cl2": "2 Ti at 2.42 Å (75° apart)", "Cl3": "2 Ti at 2.43 Å (75° apart)"}, "lowest_mixture_of_other_formulas": [{"formula": "TiCl3", "space_group": "P-1", "share_of_atoms": 0.667, "formation_energy_eV_per_atom": -1.898, "structure_is_from": "the Materials Project"}, {"formula": "TiBr3", "space_group": "P-1", "share_of_atoms": 0.333, "formation_energy_eV_per_atom": -1.432, "structure_is_from": "the Materials Project"}], "energy_above_that_mixture_meV_per_atom": 31}, "structure": {"cell": {"a": 5.979, "b": 11.156, "c": 6.292}, "sites": [["Ti", "4c", 0.2531, 0, 0], ["Br", "4d", 0, 0.1608, 0.1679], ["Cl", "2a", 0, 0, 0.6976], ["Cl", "2b", 0.5, 0, 0.3057], ["Cl", "4e", 0.5, 0.1492, 0.8431]], "relaxed_in": "r²SCAN+U+rVV10 (U = 1.4 eV on Ti)", "before_relaxation": {"source": "a calculated one from the Open Quantum Materials Database", "space_group": "Amm2", "cell": {"a": 5.789, "b": 11.732, "c": 6.695}, "sites": [["Ti", "4c", 0.2667, 0, 0], ["Br", "4d", 0, 0.1529, 0.1552], ["Cl", "2a", 0, 0, 0.7194], ["Cl", "2b", 0.5, 0, 0.293], ["Cl", "4e", 0.5, 0.1439, 0.846]]}}, "notes_on_the_results": {"notes": ["Through its 2 Br and 4 Cl, Ti shares faces with 2 Ti.", "The strongest bonds, judged by their lengths, form chains, and the shortest contact between those is Br–Br at 3.72 Å.", "Occupations of the d shells' natural orbitals, out of 1 for each spin, with U = 1.4 eV on Ti: Ti, majority 0.94, 0.27 × 2, 0.11, 0.10 and minority 0.24 × 2, 0.13, 0.09 × 2.", "The electrons with a U may settle in several states, and this is the lowest that a search found in this cell.", "The band gap is direct, at the zone-boundary point k = (0.5, 1, 0). The conduction bands are as low at a point near k = (0.5, 0.92, 0.29), to within 0.01 eV. Here k is in the reciprocal axes of the conventional cell."]}, "run_times": {"relaxation_and_ground_state": ["The learned potential PET-MAD, first guess at the structure, which DFT may not use (8 atoms): 14 s on 4 vCPUs (AMD EPYC).", "r²SCAN+U+rVV10 single point, 12 runs (spin-polarised): from 32 s to 2.3 min (both of those: 16 atoms, 24 k-points, light settings) on 4 vCPUs (Intel Xeon), summing to 15 min.", "r²SCAN+U+rVV10 search for the lowest filling of the orbitals, 5 runs (8 atoms, spin-polarised, light settings): from 34 s to 13 min (both of those: 3×3×3 k-mesh) on 4 vCPUs (Intel Xeon), summing to 37 min.", "r²SCAN+U+rVV10 relaxation, 14 runs: from 13 s (8 atoms, 200 k-points, 2 steps) to 82 s (8 atoms, 180 k-points, spin-polarised, 4 steps) on 16 vCPUs, summing to 6.4 min.", "r²SCAN+U+rVV10 single point, 20 runs: from 8 s (8 atoms, 48 k-points, light settings) to 65 s (8 atoms, 48 k-points, spin-polarised) on 4 vCPUs (Intel Xeon), summing to 9.9 min.", "r²SCAN+U+rVV10 single point, 9 runs (spin-polarised, light settings): from 6 s (8 atoms, 128 k-points) to 25 s (16 atoms, 64 k-points) on 16 vCPUs, summing to 1.9 min.", "r²SCAN+U+rVV10 single point with band energies, 2 runs (8 atoms, 200 k-points, spin-polarised): 15 s (bands at 86 k-points) and 28 s (bands at 30 k-points) on 16 vCPUs.", "Together these used 6.6 vCPU-hours."]}}